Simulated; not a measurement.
{"reaction": "Mg(thd)2 + NH3 → Mg(NH2)(thd) + Hthd", "what": "Exchange of thd in bis(2,2,6,6-tetramethyl-3,5-heptanedionato)magnesium with NH3, in the gas", "ligands": {"thd": "2,2,6,6-tetramethyl-3,5-heptanedionato", "NH2": "amido"}, "about": "Each species is calculated as one uncharged molecule in vacuum, in its lowest form found, whatever its form in a real solid, liquid or vapour. Molecules are chosen to fill series, and some have never been made.", "series": ["Exchange of X in MgX2 with NH3, in the gas", "Exchange of thd in Mg(thd)2 with a co-reactant, in the gas"], "method": {"program": "The DFT code, in Gaussian basis sets, with all electrons and scalar relativity (X2C).", "structures": "Shapes, conformers and spins were searched with the learned potential OrbMol-v2. The lowest few of each spin were then relaxed in PBE0-D3(BJ), which also gave the harmonic vibrations. That used x2c-TZVPPall on C and H, and the energies' basis on other atoms.", "energies": "Single points on those structures, each with a search for lower electronic states, in x2c-TZVPPall (quadruple zeta from K on) with added diffuse functions, and with no counterpoise correction. Open shells are unrestricted, and so is a singlet where that lowers it. Each species has the spin that is lowest in ωB97M-V, which is the main method. ωB97M(2) is a double hybrid.", "thermal_terms": "An ideal gas at 1 bar, of rigid rotors with PBE0-D3(BJ)'s unscaled harmonic vibrations. The entropy of modes under about 100 cm⁻¹ is damped by Grimme's formula. Only one conformer counts, so entropies and free energies of floppy molecules are rough. All the methods share these terms, and the spin–orbit shift.", "charges_and_bond_orders": "Intrinsic charges and spin populations come from the DFT code's own form of intrinsic atomic orbitals, and bond orders are Wiberg–Mayer indices in similar orbitals.", "spin_orbit_coupling": "Only degenerate radicals' first-order lowering is counted, from their PBE0 orbitals, or for a free atom from the DFT code's built-in PBE atom."}, "check_against_measurements": "This reaction counts as unchecked, as the check had too few cases like it. On 30 measured exchange enthalpies (nearly all the mean, per ligand, of replacing all of a centre's halides, methyls or hydrides with HF or water), ωB97M-V is off by a mean of 5 kJ/mol (11%), and passes the marks that were set beforehand.", "check_of_the_search": "Of 139 random reactions that were searched again, with 2.5 times the effort and other random starts, 0 of 263 species and 2 of 32 saddles came out over 4 kJ/mol lower. The largest fall in a barrier was 41 kJ/mol (13%). The reaction enthalpies moved by a mean of 0.1 kJ/mol (0.04%). That leaves out 1 whose repeat hadn't ended.", "products_less_reactants": {"enthalpy_at_298_K_kJ_per_mol": {"ωB97M-V": 195.0, "PBE0-D3(BJ)": 192.9, "r²SCAN-D4": 197.6, "ωB97M(2)": 195.7}, "agreement": "The 4 values agree on its sign. They span 5 kJ/mol, or 2% of ωB97M-V's.", "its_parts_kJ_per_mol": {"ωB97M-V electronic energy": 198.9, "spin–orbit shift": 0.0, "PBE0-D3(BJ) zero-point energy": -0.7, "heating to 298 K": -3.2}, "PBE0-D3(BJ)_entropy_at_298_K_J_per_mol_K": 62, "ωB97M-V_Gibbs_energy_at_1_bar_kJ_per_mol": {"298 K": 176, "500 K": 161, "700 K": 146}, "D3(BJ)_dispersion's_part_of_PBE0's_value_kJ_per_mol": 8.8}, "barrier": {"path": "One step, in the reactant's spin, in which one molecule of the co-reactant binds to the centre, and passes a hydrogen to the leaving ligand's donor atom. No other mechanism was searched, and one may be faster. Any complex of the two reactants isn't calculated here. Where a Lewis acid meets a base such as NH3 or H2O, the barrier from their complex can be higher by 100 kJ/mol or more.", "no_result": "In 32 tries the learned potential OrbMol-v2 found no saddle point that joins these reactants and products. That doesn't show that there is none."}, "species": [{"species": "Mg(thd)2", "name": "bis(2,2,6,6-tetramethyl-3,5-heptanedionato)magnesium", "formula": "C22H38MgO4", "spin": "singlet", "starts_relaxed": {"by the learned potential": 72, "by DFT, until clearly higher": 2}, "in_PBE0-D3(BJ)": {"bonds_to_the_centre": [{"ligand": "thd", "count": 2, "binds": "by 2 of its 2 possible donor atoms", "distances_Å": {"Mg–O": [1.936, 1.936]}, "sum_of_those_bonds'_orders": 0.32, "ligand's_intrinsic_charge_e": -0.83}], "angles_degrees": {"O–Mg–O": [92, 119]}, "centre's_charge_e": {"intrinsic": 1.66, "Bader": 1.77}, "dipole_moment_D": 0.0, "highest_filled_level_eV": -6.61, "orbital_gap_eV": 5.38, "zero_point_energy_kJ_per_mol": 1485.6, "entropy_at_298_K_J_per_mol_K": 810, "strongest_harmonic_infrared_bands_[cm⁻¹,km/mol]": [[1496, 1006], [1566, 1057], [1633, 1099], [3046, 290], [3120, 314]], "atoms_Å": "Mg 0.000 0.000 0.000; C -1.667 0.379 5.167; C -1.761 0.935 3.753; C -1.325 2.403 3.757; C -3.209 0.835 3.265; C -0.885 0.202 2.737; O -0.952 0.652 1.555; C -0.086 -0.881 3.127; C 0.747 -1.613 2.270; C 1.580 -2.781 2.797; C 1.409 -3.042 4.287; C 1.164 -4.029 2.014; C 3.050 -2.464 2.505; O 0.880 -1.382 1.032; H -2.320 0.957 5.825; H -1.988 -0.663 5.217; H -0.653 0.448 5.565; H -0.296 2.506 4.107; H -1.392 2.826 2.755; H -1.970 2.978 4.425; H -3.304 1.234 2.256; H -3.863 1.402 3.930; H -3.549 -0.203 3.258; H -0.114 -1.172 4.161; H 0.378 -3.294 4.540; H 1.714 -2.183 4.888; H 2.036 -3.888 4.579; H 1.781 -4.878 2.315; H 0.119 -4.284 2.208; H 1.285 -3.870 0.943; H 3.200 -2.281 1.441; H 3.677 -3.304 2.808; H 3.377 -1.580 3.056; C -1.597 -2.188 -3.784; C -1.821 -0.673 -3.780; C -3.248 -0.371 -3.311; C -1.631 -0.133 -5.191; C -0.866 -0.072 -2.750; O -1.011 -0.511 -1.571; C 0.085 0.886 -3.125; C 1.002 1.491 -2.256; C 2.001 2.529 -2.767; C 1.888 2.814 -4.258; C 1.757 3.822 -1.985; C 3.405 2.003 -2.457; O 1.083 1.242 -1.016; H -1.736 -2.600 -2.785; H -0.587 -2.433 -4.121; H -2.306 -2.665 -4.463; H -3.439 0.704 -3.305; H -3.966 -0.839 -3.987; H -3.412 -0.756 -2.305; H -2.350 -0.612 -5.860; H -1.801 0.944 -5.240; H -0.632 -0.344 -5.576; H 0.113 1.180 -4.159; H 2.633 3.562 -4.539; H 2.075 1.922 -4.859; H 0.906 3.211 -4.524; H 2.494 4.574 -2.275; H 0.763 4.224 -2.191; H 1.841 3.645 -0.913; H 3.610 1.082 -3.008; H 3.514 1.799 -1.393; H 4.151 2.746 -2.750"}}, {"species": "NH3", "name": "ammonia", "formula": "H3N", "smiles": "N", "spin": "singlet"}, {"species": "Mg(NH2)(thd)", "name": "amido(2,2,6,6-tetramethyl-3,5-heptanedionato)magnesium", "formula": "C11H21MgNO2", "spin": "singlet", "starts_relaxed": {"by the learned potential": 32, "by DFT, until clearly higher": 2}, "in_PBE0-D3(BJ)": {"bonds_to_the_centre": [{"ligand": "NH2", "count": 1, "distances_Å": {"Mg–N": 1.892}, "bond_order": 0.43, "relaxed_force_constant_N_per_m": 266, "ligand's_intrinsic_charge_e": -0.82}, {"ligand": "thd", "count": 1, "binds": "by 2 of its 2 possible donor atoms", "distances_Å": {"Mg–O": [1.929, 1.929]}, "sum_of_those_bonds'_orders": 0.32, "ligand's_intrinsic_charge_e": -0.83}], "angles_degrees": {"N–Mg–O": [134], "O–Mg–O": [92]}, "centre's_charge_e": {"intrinsic": 1.65, "Bader": 1.74}, "dipole_moment_D": 3.57, "highest_filled_level_eV": -5.7, "orbital_gap_eV": 4.24, "zero_point_energy_kJ_per_mol": 806.9, "entropy_at_298_K_J_per_mol_K": 567, "strongest_harmonic_infrared_bands_[cm⁻¹,km/mol]": [[739, 216], [1471, 304], [1489, 342], [1567, 594], [1637, 458]], "atoms_Å": "Mg 0.000 0.000 0.000; N 0.431 -0.036 -1.842; H 1.355 -0.108 -2.241; H -0.217 0.017 -2.613; C -3.392 0.274 4.238; C -3.244 0.256 2.723; C -4.012 -0.941 2.153; C -3.819 1.551 2.143; C -1.799 0.141 2.243; O -1.656 0.129 0.982; C -0.741 0.059 3.156; C 0.613 -0.048 2.812; C 1.692 -0.133 3.888; C 2.448 -1.448 3.676; C 1.152 -0.087 5.311; C 2.648 1.044 3.672; O 1.045 -0.083 1.619; H -3.015 -0.643 4.695; H -2.876 1.124 4.688; H -4.450 0.358 4.494; H -5.066 -0.866 2.426; H -3.626 -1.882 2.553; H -3.933 -0.970 1.067; H -3.737 1.558 1.057; H -4.872 1.641 2.415; H -3.292 2.425 2.535; H -0.986 0.080 4.202; H 3.271 -1.520 4.391; H 1.791 -2.308 3.828; H 2.858 -1.501 2.668; H 0.622 0.845 5.515; H 0.480 -0.922 5.519; H 1.985 -0.152 6.013; H 3.471 0.986 4.387; H 2.137 1.998 3.820; H 3.061 1.027 2.664"}}, {"species": "Hthd", "name": "2,2,6,6-tetramethyl-3,5-heptanedione (enol)", "formula": "C11H20O2", "smiles": "CC(C)(C)C(=O)/C=C(\\O)C(C)(C)C", "spin": "singlet"}], "run_times": ["search over shapes, conformers and spins, with the learned potential OrbMol-v2, 4 runs (4 to 65 atoms): 11 to 1,086 s each on 4 vCPUs (AMD EPYC).", "PBE0-D3(BJ) relaxations and vibrations, in the DFT code (65 atoms): 1,349 s on 32 vCPUs (Intel Xeon).", "single points in four functionals, with PBE0's charges and bond orders, in the DFT code (65 atoms): 654 s on 32 vCPUs (Intel Xeon).", "PBE0-D3(BJ) relaxations and vibrations, in the DFT code (4 atoms): 7 s on 4 vCPUs (AMD EPYC).", "single points in four functionals, with PBE0's charges and bond orders, in the DFT code (4 atoms): 15 s on 4 vCPUs (AMD EPYC).", "PBE0-D3(BJ) relaxations and vibrations, in the DFT code, 2 runs (33 to 36 atoms): 122 to 369 s each on 16 vCPUs (AMD EPYC).", "single points in four functionals, with PBE0's charges and bond orders, in the DFT code, 2 runs (33 to 36 atoms): 116 to 219 s each on 16 vCPUs (AMD EPYC).", "search for the saddle point, with the learned potential OrbMol-v2 (69 atoms): 4,758 s on 4 vCPUs (AMD EPYC)."]}